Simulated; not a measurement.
{"formula": "Cr3Ni12Ga", "space_group": "P4/mmm", "property": "magnetic moments under pressure", "method": {"name": "r²SCAN, from cells of slightly less and more volume with the shape and atoms relaxed, at 0 K", "program": "dft", "known_error": "In our tests of r²SCAN on three strongly magnetic metals, the net moment's fall with pressure was within 12% of the measured one in two of them, but three times too small in YFe₂, and in 29 crystals whose d ln m/d ln V was 1 or more, another meta-GGA found no magnetic order in half, and typically differed by a factor of two in the rest."}, "notes": ["The remaining notes are on the crystal's structure and ground state.", "r²SCAN puts the magnetic metals Cr, Fe and Co too low in energy beside many of their compounds, so one that has been made can seem unstable, most of all where that element is among its competing phases.", "r²SCAN can give a metal moments that are too large, or that the real one lacks, and can choose the wrong order."], "structure": {"cell": {"a": 3.528, "c": 14.118}, "sites": [["Cr", "1a", 0, 0, 0], ["Cr", "2g", 0, 0, 0.2499], ["Ni", "1c", 0.5, 0.5, 0], ["Ni", "1d", 0.5, 0.5, 0.5], ["Ni", "2h", 0.5, 0.5, 0.2506], ["Ni", "4i", 0, 0.5, 0.1256], ["Ni", "4i", 0, 0.5, 0.3743], ["Ga", "1b", 0, 0, 0.5]], "relaxed_in": "r²SCAN", "starting_structure": "a calculated one from the Alexandria database"}, "values": {"log_moment_slope_with_log_volume": 2.12, "hydrostatic_bulk_modulus_GPa": 196}, "ground_state": {"method": "r²SCAN", "program": "dft", "energy_above_hull_meV_per_atom": 16, "magnetic_order": "ferrimagnetic"}, "notes_on_the_results": {"notes": ["With 2% less and more volume (steps of 0.02 in ln V), and the shape and atoms relaxed, in the same magnetic order, the pressure changes by +4.11 and −3.72 GPa, which is a bulk modulus of 196 GPa. Each 1% of volume changes a by 0.33% and c by 0.34%.", "The integral of the spin density's size, which is 0.71 μB per atom, changes by −4.20% when squeezed and by +4.27% when stretched, so d ln m/d ln V is 2.12. The net moment changes by −0.031 and +0.023 μB per formula unit."]}, "run_times": {"this_property": ["r²SCAN relaxation in a fixed cell, 7 runs (16 atoms, 512 k-points, spin-polarised): from 43 s (2 steps) to 1.9 min (3 steps) on 16 vCPUs (Intel Xeon), summing to 8.3 min."]}}